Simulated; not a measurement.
{"material": "amorphous Be₀.₅Hf₀.₅O₀.₉₁N₀.₃₉ on monolayer MoS₂", "family": "amorphous insulators on monolayer channels", "design": {"channel": "MoS2", "host": "Hf", "guest": "Be", "share": 0.5, "nitrogen": 0.3}, "what": "one periodic stack of amorphous Be₀.₅Hf₀.₅O₀.₉₁N₀.₃₉ and monolayer MoS₂, with two interfaces", "formula": "Be29Hf29Mo12H8N24O55S24", "method": "A stack is periodic, with one perfect trigonal prismatic sheet of 12 formula units between the two faces of a film of the insulator. The film was melted and quenched alone by the learned potential PET-MAD, with every mass set to 25 u, and four hydrogens on each face, which extra anions balance (two H₂O in an oxide). Restraints kept it within 21 Å, the anions apart, and each hydrogen on an anion near its face. That potential, with D3's dispersion, laid the sheet on the film and set the stack's height. Then r²SCAN+rVV10 relaxed its atoms for up to about eight steps at Γ, and r²SCAN at one other k-point lined up the sheet and the film's middle by the potentials at their atoms. The insulator's edges are medians over 6 cells of the glass alone, which PET-MAD quenched and r²SCAN relaxed. They are from PBE0 with 1/ε∞ of exact exchange, in one snapshot of PET-MAD's zero-point and 300 K vibrations. The sheet is cut from the 2H crystal, as r²SCAN+rVV10 relaxes that. Its edges are the free sheet's in HSE06, each moved as spin–orbit coupling moves r²SCAN's. The code is our DFT code, but for the crystal, the spin–orbit shifts and the glass's ε∞, which are VASP's.", "check_against_measurements": {"summary": "This method failed its check, against 20 barriers for holes by photoemission on MoS₂ and WS₂ of one or more layers. A change of insulator was 1.31 eV off (root mean square), where 0.5 was allowed and predicting no change gives 1.28. The values were 1.0 eV off, and the worst, one each of TiO₂ and ZnO, 2.5 eV. Three changes of channel on silica were 0.95 eV off, against 0.57. Six conduction edges by internal photoemission were from 0.4 eV too low to 1.4 eV too high. These figures are from before hydrogen was tethered to the anions in the melt. The channel's gap, which the barrier for electrons subtracts, is unchecked, as are the density, the permittivity and the bonds.", "properties": {}}, "caveats": ["The barriers rest on the dipoles of the film's faces, which the potential and the assumed amount of hydrogen set, and the standard errors leave that out. The potential feels no long-range field, and nothing keeps a film unpolarised. So a stack's barriers are for the film's middle, between faces whose own can differ by 2 eV. An insulator that is grown on a sheet may meet it quite differently, and its screening of the sheet's gap isn't included.", "A stack has a gap if r²SCAN gives it over 0.3 eV at its one k-point. The others are averaged in, and the mean is unsound if they are the majority.", "By our own rule, a cell is partly crystallised if its cations' strongest Bragg peak is over half a perfect crystal's. Glassy ones have 0.15 to 0.4 of it, and some lie between.", "The hybrid's gaps of these glasses can miss those of real films by about 2 eV either way. Silica's is 9.9 eV against a measured 8.9 (Afanas'ev and Stesmans, 2000).", "The quick quench leaves defects in some films, such as molecules of water, or silicon with under four anions."], "against_photoemission": "This very pair wasn't compared. In the check's Hf₀.₆₄Al₀.₃₆O₁.₈₂ on multilayer MoS₂, the barrier for holes is 0.34 eV below one group's measured value. In the check's HfO₂ on multilayer MoS₂, the barrier for holes is 0.19 eV above the median of 2 series of measurements (whose values span 0.2 eV). Nitrogen moves the valence edge, and this design may miss by another amount.", "this_stack": {"electron_barrier_ev": 2.213, "hole_barrier_ev": 0.484, "r2scan_gap_at_one_k_point_ev": 1.284}, "mean_of_all_stacks": {"electron_barrier_ev": 2.311, "hole_barrier_ev": 0.383, "percent_with_a_gap": 100.0}, "partly_crystallised": false, "strongest_bragg_peak_of_the_cations": 0.14, "closest_pair_across_without_hydrogen": {"atoms": "S–Be", "angstrom": 2.71}, "hydrogens_on_no_anion": 0, "oxygens_with_two_or_more_hydrogens": 0, "quench_ps": 14.7, "structure_from_learned_potential": {"lattice_angstrom": [[11.0, 0.0, 0.0], [-5.5, 9.526, 0.0], [0.0, 0.0, 25.974]], "sites_fractional": [["Mo", 0.1552, 0.6603, 0.0704], ["S", 0.8222, 0.3278, 0.0103], ["S", 0.8232, 0.3274, 0.13], ["Mo", 0.3214, 0.9937, 0.0699], ["S", 0.9876, 0.6597, 0.0112], ["S", 0.9892, 0.6617, 0.1302], ["Mo", 0.1556, 0.1607, 0.0702], ["S", 0.8217, 0.8271, 0.0106], ["S", 0.8226, 0.828, 0.1304], ["Mo", 0.3222, 0.4941, 0.0705], ["S", 0.9887, 0.1602, 0.0103], ["S", 0.989, 0.1609, 0.1301], ["Mo", 0.4891, 0.8274, 0.0706], ["S", 0.1558, 0.4939, 0.0104], ["S", 0.1542, 0.4926, 0.1299], ["Mo", 0.4891, 0.328, 0.0704], ["S", 0.1553, 0.9942, 0.0103], ["S", 0.1554, 0.9945, 0.1299], ["Mo", 0.6554, 0.6612, 0.0706], ["S", 0.3226, 0.328, 0.0106], ["S", 0.3221, 0.3275, 0.1303], ["Mo", 0.8222, 0.9939, 0.0704], ["S", 0.4889, 0.6609, 0.0108], ["S", 0.4884, 0.6608, 0.1306], ["Mo", 0.656, 0.1608, 0.0701], ["S", 0.3225, 0.8273, 0.0105], ["S", 0.3221, 0.828, 0.1301], ["Mo", 0.8219, 0.4937, 0.0707], ["S", 0.4891, 0.1613, 0.0104], ["S", 0.4876, 0.1595, 0.1291], ["Mo", 0.9888, 0.8276, 0.0703], ["S", 0.656, 0.4949, 0.0107], ["S", 0.6561, 0.4959, 0.1302], ["Mo", 0.9884, 0.3267, 0.0699], ["S", 0.6555, 0.9937, 0.0106], ["S", 0.656, 0.9947, 0.1302], ["N", 0.6854, 0.5376, 0.2853], ["O", 0.7885, 0.8087, 0.2966], ["Be", 0.2735, 0.8601, 0.5729], ["N", 0.0641, 0.5665, 0.7791], ["N", 0.1338, 0.337, 0.7886], ["O", 0.3932, 0.7134, 0.4534], ["O", 0.1413, 0.7798, 0.3033], ["O", 0.8753, 0.6698, 0.7821], ["Be", 0.1317, 0.248, 0.6105], ["Hf", 0.5017, 0.2406, 0.397], ["O", 0.0527, 0.38, 0.3207], ["O", 0.1324, 0.2343, 0.3674], ["Be", 0.4419, 0.8385, 0.4973], ["O", 0.73, 0.0518, 0.5703], ["O", 0.7978, 0.6171, 0.6868], ["O", 0.7175, 0.3721, 0.7704], ["Be", 0.1584, 0.6048, 0.6178], ["Be", 0.1714, 0.8281, 0.4732], ["Hf", 0.9772, 0.3304, 0.6669], ["O", 0.2311, 0.0774, 0.6862], ["O", 0.2687, 0.8335, 0.7867], ["N", 0.0271, 0.9044, 0.3579], ["Be", 0.0357, 0.4025, 0.779], ["Hf", 0.0709, 0.7445, 0.8148], ["O", 0.4574, 0.5348, 0.3834], ["N", 0.3045, 0.3307, 0.6076], ["N", 0.1651, 0.5169, 0.6687], ["O", 0.9998, 0.452, 0.5007], ["N", 0.7782, 0.4909, 0.4623], ["O", 0.3735, 0.9053, 0.6998], ["Hf", 0.855, 0.2435, 0.5362], ["Be", 0.5853, 0.374, 0.2806], ["Be", 0.4162, 0.2759, 0.7531], ["Be", 0.6756, 0.0489, 0.6297], ["N", 0.3204, 0.0799, 0.3735], ["Be", 0.7715, 0.993, 0.7231], ["N", 0.5446, 0.5947, 0.6424], ["Be", 0.5031, 0.507, 0.4367], ["N", 0.373, 0.1677, 0.5379], ["N", 0.6008, 0.655, 0.4708], ["Be", 0.4596, 0.9919, 0.6486], ["O", 0.609, 0.1443, 0.649], ["Be", 0.996, 0.2324, 0.3448], ["Be", 0.6795, 0.3112, 0.625], ["O", 0.2863, 0.7342, 0.5993], ["O", 0.003, 0.2847, 0.5911], ["Hf", 0.1263, 0.1765, 0.7488], ["O", 0.4865, 0.9564, 0.3602], ["Hf", 0.8767, 0.5182, 0.7364], ["O", 0.3719, 0.5098, 0.2915], ["N", 0.4451, 0.3411, 0.4487], ["Hf", 0.2561, 0.453, 0.3572], ["O", 0.8476, 0.1035, 0.3569], ["N", 0.9487, 0.8913, 0.6588], ["Hf", 0.629, 0.6647, 0.5615], ["N", 0.7397, 0.332, 0.5581], ["Be", 0.6519, 0.531, 0.6592], ["Be", 0.7729, 0.4909, 0.2451], ["O", 0.632, 0.8492, 0.3852], ["Hf", 0.7986, 0.6973, 0.4512], ["Hf", 0.8477, 0.9165, 0.3622], ["Be", 0.142, 0.4658, 0.4807], ["O", 0.8127, 0.0872, 0.6655], ["O", 0.7039, 0.8188, 0.7148], ["Be", 0.3807, 0.6484, 0.2727], ["Be", 0.4444, 0.7867, 0.5991], ["Be", 0.2524, 0.6577, 0.4154], ["Be", 0.9517, 0.1147, 0.4576], ["O", 0.5851, 0.3786, 0.6379], ["O", 0.7566, 0.6815, 0.3776], ["N", 0.8567, 0.194, 0.459], ["N", 0.6504, 0.3211, 0.2346], ["O", 0.4268, 0.6968, 0.7124], ["Be", 0.67, 0.9123, 0.5321], ["O", 0.1412, 0.4857, 0.422], ["Be", 0.3609, 0.0446, 0.4955], ["O", 0.0824, 0.9158, 0.7728], ["O", 0.7094, 0.2655, 0.3876], ["Hf", 0.8923, 0.4239, 0.4199], ["N", 0.0832, 0.1007, 0.5769], ["Hf", 0.2567, 0.0881, 0.6096], ["O", 0.5209, 0.7696, 0.2923], ["O", 0.076, 0.7154, 0.6926], ["Be", 0.4808, 0.4076, 0.605], ["Be", 0.4123, 0.6301, 0.5013], ["Hf", 0.9058, 0.6981, 0.3131], ["O", 0.4714, 0.2968, 0.3203], ["O", 0.38, 0.3767, 0.7255], ["N", 0.9118, 0.9467, 0.4444], ["O", 0.323, 0.8815, 0.5115], ["O", 0.1109, 0.1748, 0.4764], ["O", 0.919, 0.0262, 0.7512], ["Hf", 0.2703, 0.8795, 0.36], ["O", 0.3701, 0.993, 0.6059], ["O", 0.1237, 0.8779, 0.579], ["N", 0.6335, 0.0053, 0.7452], ["Hf", 0.5691, 0.3147, 0.5118], ["O", 0.4834, 0.1818, 0.7394], ["O", 0.5439, 0.8953, 0.6421], ["Hf", 0.8862, 0.8268, 0.7323], ["Hf", 0.6808, 0.0726, 0.413], ["O", 0.0193, 0.5831, 0.5956], ["O", 0.2869, 0.1706, 0.7862], ["O", 0.2735, 0.4818, 0.5082], ["O", 0.194, 0.7637, 0.4234], ["Hf", 0.0808, 0.5711, 0.294], ["Hf", 0.2289, 0.6856, 0.7241], ["Hf", 0.6753, 0.2077, 0.7258], ["O", 0.1975, 0.9853, 0.4685], ["O", 0.6099, 0.9319, 0.4752], ["Be", 0.567, 0.7796, 0.4416], ["O", 0.8134, 0.3754, 0.6677], ["N", 0.9339, 0.5758, 0.2547], ["Hf", 0.1468, 0.0703, 0.4034], ["O", 0.9905, 0.7488, 0.4933], ["O", 0.8054, 0.6307, 0.5803], ["N", 0.0745, 0.7545, 0.8919], ["Hf", 0.8918, 0.9967, 0.6123], ["Be", 0.527, 0.8489, 0.3415], ["O", 0.1056, 0.2438, 0.6758], ["O", 0.2522, 0.6345, 0.2429], ["O", 0.5169, 0.1303, 0.4599], ["O", 0.9078, 0.3096, 0.7414], ["O", 0.9462, 0.5607, 0.362], ["Be", 0.5054, 0.8773, 0.7064], ["N", 0.5057, 0.7597, 0.5471], ["O", 0.2747, 0.6538, 0.3521], ["Hf", 0.5906, 0.6321, 0.319], ["Hf", 0.9719, 0.7332, 0.6311], ["N", 0.8095, 0.8691, 0.5476], ["Hf", 0.3328, 0.4651, 0.6713], ["Hf", 0.0231, 0.957, 0.5145], ["Hf", 0.2902, 0.0054, 0.7462], ["N", 0.52, 0.4537, 0.5447], ["Hf", 0.3009, 0.3096, 0.5222], ["Be", 0.5695, 0.7118, 0.6882], ["Hf", 0.8913, 0.5438, 0.5346], ["H", 0.2606, 0.6928, 0.2137], ["H", 0.39, 0.2057, 0.3136], ["H", 0.6787, 0.2475, 0.2401], ["H", 0.5955, 0.2944, 0.2012], ["H", 0.6104, 0.9731, 0.7824], ["H", 0.0852, 0.8343, 0.9146], ["H", 0.0766, 0.6805, 0.9146], ["H", 0.2227, 0.3922, 0.8096]]}, "structure_after_r2scan": {"lattice_angstrom": [[11.0, 0.0, 0.0], [-5.5, 9.526, 0.0], [0.0, 0.0, 25.974]], "sites_fractional": [["Mo", 0.2215, 0.6372, 0.0795], ["S", 0.8884, 0.3049, 0.0203], ["S", 0.8881, 0.3044, 0.1408], ["Mo", 0.3871, 0.9707, 0.0794], ["S", 0.0544, 0.6372, 0.0199], ["S", 0.0567, 0.6387, 0.14], ["Mo", 0.2217, 0.1378, 0.0806], ["S", 0.8876, 0.8044, 0.0204], ["S", 0.8893, 0.8048, 0.141], ["Mo", 0.3884, 0.471, 0.0806], ["S", 0.0548, 0.1376, 0.0205], ["S", 0.0551, 0.1381, 0.1407], ["Mo", 0.5554, 0.8048, 0.0804], ["S", 0.2217, 0.47, 0.02], ["S", 0.2212, 0.4708, 0.1402], ["Mo", 0.555, 0.3047, 0.0805], ["S", 0.2205, 0.9714, 0.0198], ["S", 0.2215, 0.9705, 0.1404], ["Mo", 0.7217, 0.6385, 0.0809], ["S", 0.3885, 0.3046, 0.0205], ["S", 0.3883, 0.3045, 0.141], ["Mo", 0.8883, 0.9711, 0.0807], ["S", 0.5552, 0.6378, 0.0206], ["S", 0.5543, 0.6383, 0.141], ["Mo", 0.722, 0.1377, 0.0802], ["S", 0.3888, 0.8043, 0.0196], ["S", 0.3876, 0.805, 0.1395], ["Mo", 0.889, 0.4716, 0.0806], ["S", 0.5553, 0.1386, 0.0199], ["S", 0.5535, 0.1352, 0.1393], ["Mo", 0.0549, 0.8043, 0.0801], ["S", 0.7219, 0.4719, 0.0208], ["S", 0.7224, 0.4723, 0.1407], ["Mo", 0.0547, 0.3043, 0.0803], ["S", 0.7222, 0.9711, 0.0203], ["S", 0.7218, 0.9714, 0.1407], ["N", 0.6682, 0.5408, 0.2778], ["O", 0.7696, 0.812, 0.2914], ["Be", 0.2551, 0.8653, 0.5696], ["N", 0.0443, 0.5734, 0.7752], ["N", 0.122, 0.349, 0.7794], ["O", 0.3802, 0.7191, 0.4513], ["O", 0.122, 0.7832, 0.3014], ["O", 0.8564, 0.6765, 0.7776], ["Be", 0.1169, 0.2568, 0.6075], ["Hf", 0.4838, 0.2468, 0.3959], ["O", 0.0364, 0.3854, 0.3196], ["O", 0.1174, 0.2377, 0.3643], ["Be", 0.4292, 0.8487, 0.4942], ["O", 0.7082, 0.0605, 0.568], ["O", 0.7826, 0.6261, 0.6815], ["O", 0.6968, 0.3805, 0.7655], ["Be", 0.1404, 0.6105, 0.615], ["Be", 0.1584, 0.8356, 0.4687], ["Hf", 0.9588, 0.3347, 0.6649], ["O", 0.2162, 0.0876, 0.685], ["O", 0.2481, 0.8377, 0.7851], ["N", 0.0086, 0.9117, 0.3511], ["Be", 0.0191, 0.4105, 0.7744], ["Hf", 0.0488, 0.7477, 0.8115], ["O", 0.446, 0.5467, 0.3818], ["N", 0.2888, 0.3384, 0.6059], ["N", 0.1459, 0.5216, 0.666], ["O", 0.9821, 0.4576, 0.4961], ["N", 0.7602, 0.4937, 0.4582], ["O", 0.355, 0.9098, 0.6979], ["Hf", 0.8362, 0.2486, 0.533], ["Be", 0.5711, 0.377, 0.2824], ["Be", 0.3991, 0.2794, 0.7518], ["Be", 0.6559, 0.0551, 0.6272], ["N", 0.3038, 0.0862, 0.3702], ["Be", 0.7524, 0.9983, 0.7203], ["N", 0.5268, 0.5994, 0.6389], ["Be", 0.4929, 0.5183, 0.4349], ["N", 0.3562, 0.1738, 0.5357], ["N", 0.6019, 0.6679, 0.467], ["Be", 0.4398, 0.996, 0.6464], ["O", 0.5879, 0.1496, 0.6464], ["Be", 0.9816, 0.2376, 0.3418], ["Be", 0.6634, 0.3189, 0.6217], ["O", 0.2687, 0.7393, 0.5961], ["O", 0.9799, 0.2848, 0.5887], ["Hf", 0.1104, 0.1784, 0.7442], ["O", 0.4749, 0.9654, 0.3564], ["Hf", 0.8573, 0.524, 0.732], ["O", 0.3524, 0.5139, 0.2909], ["N", 0.4255, 0.3488, 0.4462], ["Hf", 0.2429, 0.4533, 0.3566], ["O", 0.8331, 0.1108, 0.353], ["N", 0.9364, 0.9034, 0.6548], ["Hf", 0.6164, 0.6728, 0.5549], ["N", 0.7252, 0.3413, 0.5551], ["Be", 0.6359, 0.5384, 0.6552], ["Be", 0.7574, 0.4834, 0.2441], ["O", 0.6203, 0.8606, 0.3845], ["Hf", 0.792, 0.7048, 0.4434], ["Hf", 0.8289, 0.922, 0.3564], ["Be", 0.1233, 0.4712, 0.4765], ["O", 0.7919, 0.0941, 0.6635], ["O", 0.6863, 0.825, 0.7105], ["Be", 0.3519, 0.6588, 0.2847], ["Be", 0.4273, 0.7915, 0.5967], ["Be", 0.2439, 0.6672, 0.4112], ["Be", 0.9347, 0.1181, 0.4532], ["O", 0.5703, 0.3876, 0.6335], ["O", 0.7395, 0.6832, 0.3707], ["N", 0.8417, 0.2011, 0.4551], ["N", 0.6485, 0.3055, 0.2501], ["O", 0.4094, 0.7023, 0.7094], ["Be", 0.6551, 0.9222, 0.5303], ["O", 0.1326, 0.4973, 0.4182], ["Be", 0.3437, 0.051, 0.4932], ["O", 0.0636, 0.9211, 0.7696], ["O", 0.6902, 0.2696, 0.3836], ["Hf", 0.8718, 0.4264, 0.416], ["N", 0.0715, 0.112, 0.5722], ["Hf", 0.2405, 0.0969, 0.6075], ["O", 0.5063, 0.7762, 0.292], ["O", 0.0604, 0.7238, 0.6882], ["Be", 0.4658, 0.4228, 0.6027], ["Be", 0.3788, 0.6366, 0.5025], ["Hf", 0.8905, 0.7079, 0.3075], ["O", 0.4514, 0.3165, 0.3211], ["O", 0.3655, 0.3798, 0.7226], ["N", 0.8979, 0.9495, 0.4394], ["O", 0.3076, 0.8878, 0.5085], ["O", 0.093, 0.1779, 0.4723], ["O", 0.9014, 0.0327, 0.7477], ["Hf", 0.2618, 0.8903, 0.355], ["O", 0.3475, 0.9952, 0.6045], ["O", 0.1054, 0.8858, 0.5741], ["N", 0.6149, 0.0097, 0.7429], ["Hf", 0.5528, 0.3229, 0.5104], ["O", 0.4654, 0.1843, 0.7385], ["O", 0.5247, 0.901, 0.6396], ["Hf", 0.8683, 0.8341, 0.7282], ["Hf", 0.6656, 0.0787, 0.4105], ["O", 0.0026, 0.5913, 0.5922], ["O", 0.2681, 0.1749, 0.7845], ["O", 0.2499, 0.4861, 0.507], ["O", 0.1873, 0.7752, 0.4183], ["Hf", 0.0599, 0.5736, 0.293], ["Hf", 0.2098, 0.6918, 0.7211], ["Hf", 0.6565, 0.2123, 0.7227], ["O", 0.1839, 0.9922, 0.465], ["O", 0.5951, 0.9405, 0.4734], ["Be", 0.5566, 0.7859, 0.4406], ["O", 0.7955, 0.3806, 0.664], ["N", 0.919, 0.5814, 0.2503], ["Hf", 0.1271, 0.072, 0.4001], ["O", 0.9799, 0.7534, 0.4877], ["O", 0.7922, 0.6431, 0.5737], ["N", 0.0439, 0.7445, 0.8897], ["Hf", 0.8805, 0.0136, 0.6096], ["Be", 0.5191, 0.8592, 0.3402], ["O", 0.0843, 0.2447, 0.6713], ["O", 0.2358, 0.6412, 0.2448], ["O", 0.4996, 0.1369, 0.4578], ["O", 0.8871, 0.3164, 0.7389], ["O", 0.9268, 0.566, 0.3583], ["Be", 0.4869, 0.8815, 0.7044], ["N", 0.488, 0.7653, 0.544], ["O", 0.2673, 0.6607, 0.3463], ["Hf", 0.571, 0.6313, 0.3137], ["Hf", 0.9555, 0.7423, 0.6269], ["N", 0.7963, 0.8866, 0.5452], ["Hf", 0.3159, 0.4696, 0.6698], ["Hf", 0.008, 0.9631, 0.512], ["Hf", 0.2726, 0.0102, 0.7447], ["N", 0.5004, 0.461, 0.5412], ["Hf", 0.2809, 0.3127, 0.5198], ["Be", 0.5514, 0.7172, 0.684], ["Hf", 0.8787, 0.5524, 0.5303], ["H", 0.2563, 0.7061, 0.2168], ["H", 0.3679, 0.2263, 0.3143], ["H", 0.6877, 0.2554, 0.2715], ["H", 0.5989, 0.2418, 0.2197], ["H", 0.5914, 0.9769, 0.7801], ["H", 0.9967, 0.7804, 0.914], ["H", 0.0897, 0.7021, 0.9116], ["H", 0.2135, 0.4062, 0.799]]}, "definitions": "The barrier for holes is the channel's valence edge less the insulator's, and that for electrons is the insulator's conduction edge less the channel's. By our own rule, the glass's valence edge passes over one filled level for every 20 anions, which in oxides usually puts it 0.2 to 0.7 eV under the highest, and with nitrogen can put it further. Its conduction edge passes over up to as many empty levels that are spread over fewer than ten atoms.", "run_times": ["r²SCAN and HSE06 on the channel in our DFT code, 2 runs (3 to 12 atoms): 8 to 30 s each on 16 vCPUs (AMD EPYC, Intel Xeon).", "melt, quench and vibrations of the glass with PET-MAD, 6 runs (120 atoms): 2,384 to 2,789 s each on 4 vCPUs (AMD EPYC).", "r²SCAN relaxation of the glass in our DFT code, 6 runs (120 atoms): 161 to 2,088 s each on 16 vCPUs (AMD EPYC, Intel Xeon).", "levels of the glass in our DFT code, once with HSE06 and twice with dielectric-dependent PBE0, 6 runs (120 atoms): 482 to 999 s each on 16 vCPUs (AMD EPYC, Intel Xeon).", "melt and quench of the film with PET-MAD, 16 runs (145 atoms): 2,393 to 2,933 s each on 4 vCPUs (AMD EPYC).", "relaxation of the sheet on the film with PET-MAD and D3, 16 runs (181 atoms): 491 to 1,113 s each on 4 vCPUs (AMD EPYC).", "r²SCAN+rVV10 relaxation of the stack in our DFT code, 16 runs (181 atoms): 78 to 226 s each on 16 vCPUs (AMD EPYC, Intel Xeon)."]}